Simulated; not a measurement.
{"formula": "PrBO3", "space_group": "Pnma", "property": "point defect", "of": {"defect": "F on O's site", "site": ["O", "4c", 0.0992, 0.25, 0.5717]}, "method": {"name": "HSE06 supercell at one k-point, with the atoms held where r²SCAN left them after a search in PBEsol, and corrected for its size", "program": "VASP 6.6.1, with our DFT code for the band gap and the permittivities, and pydefect 0.10.1 for the correction"}, "notes": ["Charges from +1 to −1 were calculated, in a supercell of 80 atoms whose images lie 10.1 Å apart. There, at one mean-value k-point, away from Γ, VASP relaxed eleven defect structures with PBEsol, and then, with r²SCAN, the best at each charge that the defect held. A relaxation stops, often at its first step in the second functional, once it is predicted to gain under 4 meV more in the first or 8 meV in the second, and that gain is counted. One that runs out of steps may have up to 50 meV left. The size correction (after Kumagai and Oba) uses a static permittivity of 11.2 to 14.6 by axis. Of two sites it is on the one that is lowest at a charge of +1, by 0.05 eV in PBEsol. Its other charges were started only there, and on another site its levels may differ.", "Only the nearest neighbours are listed, so longer bonds may be left out.", "The remaining notes are on the crystal's structure and ground state.", "Pr is calculated as trivalent, with its 4f electrons held in the core, so their moment and levels are left out. Its PAW file is pslibrary's, regenerated with an added f projector that was set by agreement with VASP.", "Pr's filled 4f level can really lie above the anions' bands, and narrow the gap greatly.", "The gap in r²SCAN is usually too narrow, unless a real 4f level lies inside it."], "caution": "Some of these results are doubtful; see the notes after them.", "structure": {"cell": {"a": 5.799, "b": 5.074, "c": 8.178}, "sites": [["Pr", "4c", 0.2428, 0.25, 0.0846], ["B", "4c", 0.0837, 0.25, 0.7384], ["O", "4c", 0.0992, 0.25, 0.5717], ["O", "8d", 0.0878, 0.0167, 0.8234]], "relaxed_in": "r²SCAN", "starting_structure": "a calculated one from the Materials Project"}, "values": {"host_band_gap_eV": 6.34, "stable_charges": [1, -1], "transition_levels": [{"charges": "+1/-1", "above_valence_band_eV": 4.59, "below_conduction_band_eV": 1.75}]}, "ground_state": {"method": "r²SCAN", "program": "our DFT code", "energy_above_hull_meV_per_atom": 0, "magnetic_order_without_4f_moments": "none"}, "notes_on_the_results": {"notes": ["VASP then ran HSE06 on three of the defect's structures and on the perfect cell, with the atoms held. Those are the states that were stable in r²SCAN or might become so, and the hybrid hasn't tested any other charge. The valence-band top is the perfect cell's highest level, moved by r²SCAN's step from its k-point to the true top, and the gap of 6.3 eV is HSE06's by our DFT code. The 4f electrons of Pr are held in the core, so any band edge, level or trapping that they would bring is left out.", "As the Fermi level rises through the gap, the defect's charge goes from +1 to −1. (+1/−1) lies 4.59 eV above the valence-band top and 1.75 eV below the conduction-band bottom. It takes more than one electron at once (negative U), and there the charge 0 lies 0.66 eV higher.", "Counting from the valence-band top, the study from r²SCAN's energies, in the same gap, has (+1/−1) at 4.57 eV.", "At a charge of +1, it has 1 B at 1.46 Å, where O had 1 B at 1.37 Å. At a charge of −1, it has 1 B at 2.14 Å and 3 Pr at 2.33 to 2.74 Å, where O had 1 B at 1.37 Å and 3 Pr at 2.43 to 2.70 Å, and lies 0.5 Å off the site.", "HSE06 often makes so wide a gap too narrow, by a few tenths of an eV or, in the widest, by over 2 eV, so levels may lie further from one edge or both than is given, and one just inside the true gap may be missed.", "The remaining notes are on the crystal's structure and ground state.", "Only estimates put some other structures of this formula higher, so one may still be lower. They rest on stored DFT results in VASP's r²SCAN, shifted by a fit to the scale of our DFT code's r²SCAN. Only the shift depends on structures that a learned potential relaxed."], "on_the_method": {"known_error": "Twenty donors' levels were 0.13 eV from measured ones on average, but the eight deeper than 0.1 eV were 0.3 off and the worst 1.2."}}, "run_times": {"this_property": ["Our DFT code, r²SCAN single point (20 atoms, 36 k-points): 9 s on 4 vCPUs (AMD EPYC).", "Our DFT code, HSE06 single point with band energies (20 atoms, 24 k-points, bands at 1 k-point): 40 s on 16 vCPUs (AMD EPYC).", "Our DFT code, r²SCAN single point with band energies (20 atoms, 90 k-points, bands at 4 k-points): 12 s on 4 vCPUs (AMD EPYC).", "Our DFT code, r²SCAN DFPT Γ-point phonons, permittivity and Born charges with their ground state (20 atoms, 36 k-points, 144-point k-mesh for the field's response in a reduced basis): 3.3 min on 16 vCPUs (AMD EPYC).", "pydefect, finite-size charge corrections, 13 runs: 2 to 3 s each on 4 vCPUs (Intel Xeon), summing to 27 s.", "Its runs, timed or not, include those on the perfect crystal, and the semilocal search for the defect's structures."]}}